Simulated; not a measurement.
{"formula": "Zn2SnO4", "space_group": "Cmmm", "property": "doping limits", "method": {"name": "r²SCAN supercells of the charged native defects, at one k-point, corrected for their size, and set against HSE06's band edges", "program": "VASP 6.6.1, with our DFT code for the band edges and the permittivity, and pydefect 0.10.1 for the correction", "known_error": "Where two crystals' limits differed by 0.75 eV or more, the one with the lower value had reached the higher measured carrier density in 26 of 26 p-type pairs, mostly against three oxides, and 36 of 47 n-type ones, and in wide gaps the limits can be too hopeful by 0.7 eV or more."}, "notes": ["The limits are from vacancies of Zn, Sn and O; interstitial Zn, Sn and O; the antisites O on Zn, O on Sn, Zn on O, Sn on O, Sn on Zn and Zn on Sn. Net charges are in brackets, with any spin. With its electrons paired, each is taken at its usual charges, or, if it has none, at growing charges of both signs, up to one that is too great for it, and beyond 4 only as far as its ions' full charges lead. Unpaired electrons are tried where one of those states has a level for them. A listed state needn't be the defect's stable one anywhere in the gap, and at a high charge may include carriers that the host traps beside it. The supercell has 63 atoms, and its images lie 9.5 Å apart. There, at one mean-value k-point, away from Γ, VASP relaxed 85 defect structures with PBEsol, and then, with r²SCAN, each defect's best at each charge that it held. A relaxation stops, often at its first step in the second functional, once it is predicted to gain under 4 meV more in the first or 8 meV in the second, and that gain is counted. One that runs out of steps may have up to 50 meV left. The size correction (after Kumagai and Oba) uses a static permittivity of 9 to 41 by axis.", "A limit is the Fermi level at which the first of these native defects costs nothing, and says nothing of whether a dopant dissolves or is shallow.", "The remaining notes are on the crystal's structure and ground state.", "The gap of an oxide of Zn, Cd, In or tetravalent Sn in r²SCAN is often half the real one."], "caution": "Some of these results are doubtful; see the notes after them.", "values": {"host_band_gap_eV": 2.48, "p_type_limit_above_valence_band_eV": null, "n_type_limit_below_conduction_band_eV": -0.89, "growth_for_these_limits": "the best for each doping"}, "structure": {"cell": {"a": 5.701, "b": 8.912, "c": 3.222}, "sites": [["Zn", "4i", 0, 0.163, 0], ["Sn", "2c", 0.5, 0, 0.5], ["O", "4g", 0.2533, 0, 0], ["O", "4j", 0, 0.2759, 0.5]], "relaxed_in": "r²SCAN", "starting_structure": "a guess, made by putting other elements into another crystal's structure, and relaxing or resizing it with learned potentials"}, "ground_state": {"method": "r²SCAN", "program": "our DFT code", "energy_above_hull_meV_per_atom": 51, "magnetic_order": "none"}, "notes_on_the_results": {"notes": ["Aligned by the mean electrostatic potential, HSE06's valence-band top lies 0.89 eV below r²SCAN's, and its conduction-band bottom 0.27 eV above r²SCAN's, whose gap is 1.33 eV with the supercell's settings. These values leave out spin–orbit coupling, which hardly changes the ground state's gap. The chemical potentials are bounded by the crystal's competing phases, calculated in our DFT code with r²SCAN at 0 K, and by O₂ at 1000 K and 1 bar, with free energies from CODATA and the NIST-JANAF tables. Any lower form of its own formula is ignored. These energies put the crystal 51 meV per atom above its competing phases of other formulas, so it is taken as level with them, which narrows the chemical potentials' range or fixes them. No growth is in equilibrium with so unstable a crystal. Its own atoms' chemical potentials are on average 0.05 eV higher than those that are used, and one element's may be many times that, which could shift a limit either way.", "p-type limit: not settled, since the whole cell rearranged around one form of interstitial Zn (2+), interstitial Sn (4+), one form of Zn on O (4+) and one form of Sn on O (4+), which might pin first. The structures that did settle put it at 0.91 eV or more, counted from the valence-band top into the gap. With the Fermi level at that value, Sn on Zn (2+) costs nothing. This is with chemical potentials, counted from the elements at 0 K, of −2.17 eV for Zn, −3.41 eV for Sn and −1.10 eV for O, in equilibrium with O₂ gas at 1000 K and 1 bar, solid SnO₂ from the Materials Project and solid ZnO from the Materials Project.", "In that growth, with the Fermi level at the valence-band top, the formation energies, in the order in which the donors would pin it, are −1.82 eV for Sn on Zn (2+), −2.46 eV for Zn on O (4+), −3.15 eV for Sn on O (6+), −2.57 eV for Sn on O (5+, spin 1/2), −1.01 eV for the O vacancy (2+), −1.37 eV for Zn on O (3+, spin 1/2), −1.58 eV for Sn on O (4+), −0.34 eV for Zn on O (2+), 0.75 eV for interstitial Zn (2+), 0.97 eV for the O vacancy (+, spin 1/2), 3.85 eV for Sn on O (2+) and 6.60 eV for O on Sn (2+). For interstitial Sn (2+), a lower form of Sn on O (2+) and Sn on O (3+) there is only a rough estimate from PBEsol, by which each would pin the Fermi level later. Sn on Zn (2+) has 4 O at 1.93 to 2.03 Å, where Zn had 4 O at 1.90 to 2.05 Å.", "n-type limit: −0.89 eV, counted from the conduction-band bottom into the gap, and so inside the band. Only with the Fermi level there would the Zn vacancy (2−) cost nothing. This is with chemical potentials, counted from the elements at 0 K, of −0.47 eV for Zn, 0.00 eV for Sn and −2.80 eV for O, in equilibrium with elemental Sn, solid SnO₂ from the Materials Project and solid ZnO from the Materials Project.", "In that growth, with the Fermi level at the conduction-band bottom, the formation energies, in the order in which the acceptors would pin it, are 1.78 eV for the Zn vacancy (2−), 2.06 eV for Zn on Sn (2−), 7.57 eV for the Sn vacancy (4−), 4.20 eV for interstitial O (2−), 7.41 eV for the Sn vacancy (3−, spin 1/2), 11.36 eV for O on Sn (4−), 2.88 eV for the Zn vacancy (−, spin 1/2), 3.01 eV for Zn on Sn (−, spin 1/2), 6.28 eV for O on Zn (2−), 10.43 eV for O on Sn (3−, spin 1/2), 7.06 eV for Zn on O (2−), 4.64 eV for interstitial O (−, spin 1/2), 11.24 eV for O on Sn (2−), 7.01 eV for O on Zn (−, spin 1/2) and 12.18 eV for O on Sn (−, spin 1/2). Where a defect costs more at a greater charge, by these energies it never takes that charge with the Fermi level in the gap. Around the Zn vacancy (2−), one Zn atom nearby moves 1.5 Å, to lie between two empty sites, and then has 6 O at 2.00 to 2.28 Å, while one other Zn atom moves 1.3 Å towards the site.", "HSE06 often falls short in a gap this wide. DD-RSH-CAM, a hybrid whose exact exchange follows the crystal's screening in r²SCAN, puts the band edges 3.7 eV apart, by our DFT code and without spin–orbit coupling. In oxides that is often 0.5 eV or more too wide. With its edges in place of HSE06's, the same defects would give an n-type limit of −0.69 eV. In our tests on four oxides and nitrides, published n-type limits lay within about 0.2 eV of DD-RSH-CAM's, and three p-type ones between the two hybrids'.", "O on Zn (2+), O on Zn (+), O on Sn (4+), O on Sn (+) and O on Sn (3+) are left out, since each doesn't hold that charge here, and takes electrons from the valence band or from distant atoms. O on Zn (4−), O on Zn (3−), O on Sn (6−), O on Sn (5−), Zn on O (4−), Zn on O (−), Zn on O (3−), Sn on O (2−) and Sn on O (−) are left out, since each doesn't hold that charge here, and gives electrons to the conduction band or to distant atoms. Whether a defect holds a charge was tested only in PBEsol or r²SCAN, so a state that is left out might be held with the Fermi level between r²SCAN's band edge and HSE06's. The n-type limit lies beyond r²SCAN's own band edge, so such a state could pin the Fermi level sooner. A hole or an electron in a wide orbital that is made of a band's own states is taken to move with that band's edge from r²SCAN to HSE06. The formation energies above include that change, which is 0.54 eV for Zn on O (2−). Far inside a band, a charge state that wasn't calculated can form first. So may one that the defect doesn't hold at the band's edge. Such a limit can therefore be too hopeful, by up to about 1 eV.", "The remaining notes are on the crystal's structure and ground state.", "Another structure of this formula, one from the Materials Project in space group Imma, lies 32 meV per atom below the crystal."]}, "run_times": {"this_property": ["Our DFT code, r²SCAN single point (7 atoms, 120 k-points): 4 s on 4 vCPUs (AMD EPYC).", "Our DFT code, HSE06 single point with band energies (7 atoms, 225 k-points, bands at 3 k-points): 39 s on 16 vCPUs (AMD EPYC).", "Our DFT code, r²SCAN single point with band energies (7 atoms, 250 k-points, bands at 4 k-points): 6 s on 4 vCPUs (AMD EPYC).", "Our DFT code, r²SCAN DFPT Γ-point phonons, permittivity and Born charges with their ground state (7 atoms, 288 k-points, further k-points of its own for the field's response): 37 s on 16 vCPUs (AMD EPYC).", "pydefect, finite-size charge corrections, 112 runs: 2 to 4 s each on 4 vCPUs, summing to 4.8 min.", "Our DFT code, r²SCAN DFPT permittivity and Born charges with their ground state (7 atoms, 288 k-points, further k-points of its own for the field's response): 30 s on 16 vCPUs (AMD EPYC).", "Our DFT code, RPA@r²SCAN dielectric matrix at one q-point with its ground state (7 atoms, 9 k-points, 735 empty bands, 150 eV screening cutoff): 10 s on 4 vCPUs (AMD EPYC).", "Our DFT code, DD-RSH-CAM single point (7 atoms, 225 k-points): 27 s on 16 vCPUs (AMD EPYC).", "Our DFT code, DD-RSH-CAM's screened stand-in single point with band energies (7 atoms, 225 k-points, bands at 3 k-points): 54 s on 16 vCPUs (AMD EPYC).", "Its runs, timed or not, include those on the perfect crystal, and any on an element, but not those behind its hull of competing phases."]}}